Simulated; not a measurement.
{"formula": "NdVO3", "space_group": "P-1", "property": "magnetic ordering temperature, exchange couplings and magnons", "method": {"name": "r²SCAN+U (U = 1 eV on V) fit to collinear orders' energies, with a classical Monte Carlo", "program": "Our DFT code and UppASD 6.0.2", "known_error": "On oxides and fluorides with a U it was mostly too low, and came within a quarter of the measured ordering temperature for 7 of 9 in our first test but only 1 of 11 in a second, where it gave 0.1 to 2 times the measured one, and it was far too high for a ferromagnetic iodide."}, "notes": ["The couplings are from the energies of collinear orders, with the relaxed crystal held. 22 runs were made, in cells of up to 80 atoms. The k-meshes have 12 to 27 points.", "The magnons are from linear spin-wave theory without anisotropy.", "The Curie–Weiss temperature is much rougher than an ordering temperature, and can have the wrong sign where couplings compete.", "A coupling's neighbours are the number of such pairs that an atom of its first site has, on average.", "With the same couplings, quantum spins S would have mean-field and Curie–Weiss temperatures (S + 1)/S times as large as these classical ones.", "With a U the couplings and magnons may still be too strong. Classical spins order too low, which can hide that in the temperature.", "An element's sites are numbered as they come in the structure.", "The remaining notes are on the crystal's structure and ground state.", "Nd is calculated as trivalent, with its 4f electrons held in the core, so their moment and levels are left out. Its PAW file is pslibrary's, regenerated with an added f projector that was set by agreement with VASP.", "In our tests on oxides, the gap in r²SCAN with a U missed measured ones by 0.5 eV on average, and was about as often too wide as too narrow.", "r²SCAN+U can choose the wrong magnetic order, or give one to a crystal that really has none.", "With a U, an order of the d orbitals can distort a crystal far more than it really does."], "caution": "Some of these results are doubtful; see the notes after them.", "values": {"neel_temperature_without_4f_moments_K": 87, "mean_field_temperature_without_4f_moments_K": 130, "curie_weiss_temperature_without_4f_moments_K": -22, "model_keeps_the_order": true, "magnon_bandwidth_meV": 57, "fastest_magnon_speed_km_per_s": 11, "slowest_magnon_speed_km_per_s": 5.3, "mean_spins_with_what_they_induce_μB": {"V3": 2.0, "V1": 2.0, "V2": 2.0, "V4": 2.0}, "chief_couplings": [{"pair": "V3–V1", "distance_Å": 3.86, "neighbours": 2, "spins": "parallel", "J_meV": 8.8}, {"pair": "V3–V1", "distance_Å": 3.94, "neighbours": 2, "spins": "opposed", "J_meV": -4.7}, {"pair": "V2–V4", "distance_Å": 3.86, "neighbours": 2, "spins": "parallel", "J_meV": 5.1}, {"pair": "V2–V4", "distance_Å": 3.94, "neighbours": 2, "spins": "opposed", "J_meV": -2.9}, {"pair": "V3–V4", "distance_Å": 3.91, "neighbours": 2, "spins": "opposed", "J_meV": -3.6}, {"pair": "V3–V3", "distance_Å": 5.44, "neighbours": 2, "spins": "opposed", "J_meV": -3.1}, {"pair": "V2–V2", "distance_Å": 5.44, "neighbours": 2, "spins": "opposed", "J_meV": -2.8}, {"pair": "V3–V2", "distance_Å": 5.49, "neighbours": 4, "spins": "opposed", "J_meV": -2.0}, {"pair": "V3–V2", "distance_Å": 5.54, "neighbours": 2, "spins": "parallel", "J_meV": -0.8}, {"pair": "V1–V4", "distance_Å": 5.49, "neighbours": 2, "spins": "opposed", "J_meV": 0.7}, {"pair": "V1–V4", "distance_Å": 5.49, "neighbours": 2, "spins": "opposed", "J_meV": -0.5}, {"pair": "V1–V4", "distance_Å": 5.54, "neighbours": 2, "spins": "parallel", "J_meV": -0.7}]}, "structure": {"cell": {"a": 5.445, "b": 5.587, "c": 7.827, "alpha": 89.75, "beta": 89.77, "gamma": 88.69}, "sites": [["Nd", "2i", 0.0072, 0.5504, 0.2501], ["Nd", "2i", 0.484, 0.0532, 0.2497], ["V", "1a", 0, 0, 0], ["V", "1b", 0, 0, 0.5], ["V", "1e", 0.5, 0.5, 0], ["V", "1h", 0.5, 0.5, 0.5], ["O", "2i", 0.0886, 0.023, 0.7545], ["O", "2i", 0.2009, 0.2878, 0.4537], ["O", "2i", 0.2104, 0.2978, 0.046], ["O", "2i", 0.2936, 0.792, 0.4543], ["O", "2i", 0.2941, 0.793, 0.0449], ["O", "2i", 0.4145, 0.5246, 0.7453]], "relaxed_in": "r²SCAN+U (U = 1 eV on V)", "starting_structure": "a calculated one from the Materials Project"}, "ground_state": {"method": "r²SCAN+U", "program": "our DFT code", "energy_above_hull_meV_per_atom": 0, "magnetic_order_without_4f_moments": "antiferromagnetic"}, "notes_on_the_results": {"notes": ["They are fitted to E = −Σ J e·e over pairs of unit vectors, so a positive J favours parallel spins. There are 16 couplings, out to 5.5 Å, which take in those of longer bonds. Of the couplings, 3 are too small to tell from none, and taken as none. The fit misses the energies by 0.27 meV per spin, where those energies span 25 meV per spin. So large a misfit could hide weak couplings that matter, so the results are rough. The 4f spins of Nd are left out, since those electrons are held in the core. So these results are for the other spins alone. In the real crystal the 4f spins couple to those, which can change the order, its temperature and its magnons, most where the other spins' own couplings are weak.", "All of one atom's couplings add up to: V3 +47.1, V1 +25.5, V2 +28.1, V4 +21.5 meV. In such a sum each counts as positive where it favours this order. In the model, parallel spins lie 18 meV per spin above this order, with the structure held.", "In the model this order is stable against every small turn, so no spiral, canting or other order lies lower.", "The remaining notes are on the crystal's structure and ground state.", "The crystal's structure is within 0.1 Å of space group P2_1/m.", "The crystal's relaxation began in space group Pnma with 20 atoms in the primitive cell, and didn't keep that symmetry.", "Against the structure on which the magnetic orders were first compared, the lowest one's relaxation strains the crystal by up to 2.0% and shifts atoms by up to 0.05 Å."]}, "run_times": {"this_property": ["Our DFT code, r²SCAN+U single point, 22 runs (spin-polarised): from 26 s (40 atoms, 3×3×3 k-mesh) to 1.8 min (80 atoms, 12 k-points) on 16 vCPUs (AMD EPYC), summing to 16 min.", "UppASD, classical Heisenberg Monte Carlo temperature scan with the model's ground state and spin waves (8 spins and 48 couplings per cell, supercells of some thousands of spins): 19 s on 16 vCPUs (AMD EPYC).", "Together these used 4.3 vCPU-hours."]}}